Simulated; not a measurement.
{"formula": "CuV2O6", "space_group": "C2/m", "property": "surface energy and band edges", "of": {"face": "(0 1 0)", "termination": "half a plane of CuV2O6, with CuV2O6 at 1.75 Å beneath it as cut"}, "method": {"name": "r²SCAN on a slab, with HSE06 for the band edges that are marked so", "program": "dft", "known_error": "Magnets with a gap are untested, and on ten faces of other crystals ionisation energies were on average 0.8 eV too low in r²SCAN and 0.4 eV off in HSE06, and up to 1.7 and 1.1 too low."}, "notes": ["The slab was started in the crystal's magnetic order, and no other was tried at the face.", "The band edges are the crystal's own, and leave out the face's states in the gap.", "The moments are sizes, for each element's outermost atoms, however deep those lie. Each is within a sphere whose radius is about 0.4 of its atom's shortest bond, so a change in that bond at the face changes the value by that alone.", "The cut leaves half of one plane on each side, and a face that ends in a whole plane can have very different values.", "The cut breaks 7.1 Cu–O (2.22 Å) and 7.1 V–O (1.85 Å) bonds per nm², for the two new faces together.", "The slab's atoms weren't shaken in DFT, so any distortion that orders the orbitals at the face may have been missed. In our tests with a U on six faces whose ions have a choice of orbitals, shaking lowered two surface energies, by 12 and 23%.", "The slab is bare and stoichiometric. A learned potential (PET-OMat) chose its cut and starting positions, from which r²SCAN relaxed it, with its middle held. A reconstruction may have been missed.", "The remaining notes are on the crystal's structure and ground state.", "r²SCAN can choose the wrong magnetic order, or give one to a crystal that really has none."], "caution": "Some of these results are doubtful; see the notes after them.", "structure": {"cell": {"a": 9.199, "b": 3.502, "c": 6.507, "beta": 109.02}, "sites": [["Cu", "2a", 0, 0, 0], ["V", "4i", 0.1986, 0, 0.6646], ["O", "4i", 0.0372, 0, 0.7337], ["O", "4i", 0.3033, 0, 0.4278], ["O", "4i", 0.3464, 0, 0.892]], "relaxed_in": "r²SCAN", "starting_structure": "a calculated one from the Open Quantum Materials Database", "slab": {"atoms": 180, "thickness_A": 17.5, "surface_cell": {"a": 9.2, "b": 13.01, "gamma": 109.0}}}, "values": {"surface_energy_J_per_m2": null, "ionisation_energy_eV": 7.29, "electron_affinity_eV": 6.07, "ionisation_energy_hse06_eV": 8.48, "electron_affinity_hse06_eV": 5.17, "gap_at_face_eV": 0.7, "filled_surface_states_above_valence_top_eV": 0.29, "empty_surface_states_below_conduction_bottom_eV": 0.23, "tensile_surface_stress_averaged_over_directions_N_per_m": 1.4, "outer_atoms_move_out_from_slab_middle_A": {"O": {"least": -0.17, "greatest": 0.33}, "V": -0.16, "Cu": -0.12}, "moment_within_spheres_of_topmost_atoms_μB": {"Cu": 0.63}, "their_moment_within_spheres_in_the_crystal_μB": {"Cu": 0.66}}, "ground_state": {"method": "r²SCAN", "program": "dft", "energy_above_hull_meV_per_atom": 8, "magnetic_order": "antiferromagnetic"}, "notes_on_the_results": {"notes": ["Relaxed in a learned potential, the crystal would itself distort in this face's cell. That may have lowered the surface energy by up to 0.12 J/m², so it isn't given as a value. The slab's free planes may have distorted too, so its other values are less sure.", "The surface energy isn't converged with thickness, or else the two slabs' spins or orbitals are in different states: a thinner slab gives 1.01 J/m².", "The surface stress isn't converged with thickness: a thinner slab gives 1.7 N/m.", "Another cut of this face, which the learned potential puts about as low or lower, wasn't calculated to the end or failed a check.", "The remaining notes are on the crystal's structure and ground state.", "The crystal lies 8 meV per atom above another structure of this formula, one from the Materials Project in space group P-1.", "Without a U, the gap in r²SCAN of a compound with moments on an open d shell can be several times too narrow."]}, "run_times": {"this_property": ["The learned potential PET-OMat, first guess at the structure, which DFT may not use (18 atoms): 13 s on 4 vCPUs (AMD EPYC).", "The learned potential PET-OMat, screening and relaxations of candidate slabs, 5 runs: from 11 s (at most 96 atoms) to 8.3 min (at most 96 atoms, 11 faces) on 16 vCPUs (AMD EPYC), summing to 20 min.", "r²SCAN relaxation in a fixed cell, 8 runs (spin-polarised, cell with vacuum): from 84 s (72 atoms, 6 k-points, 8 steps) to 6.9 min (180 atoms, 6 k-points, 7 steps) on 16 vCPUs (AMD EPYC), summing to 23 min.", "r²SCAN single point, 14 runs (spin-polarised): from 11 s (18 atoms, 81 k-points) to 7.3 min (180 atoms, 12 k-points, cell with vacuum) on 16 vCPUs, summing to 27 min.", "r²SCAN single point (18 atoms, 72 k-points, spin-polarised): 14 s on 4 vCPUs (AMD EPYC).", "r²SCAN single point with band energies, 4 runs (spin-polarised, cell with vacuum): from 2.8 min (108 atoms, 9 k-points, bands at 17 k-points) to 24 min (180 atoms, 12 k-points, bands at 14 k-points) on 16 vCPUs, summing to 39 min.", "r²SCAN single point with band energies (18 atoms, 36 k-points, bands at 1 k-point, spin-polarised): 11 s on 4 vCPUs (AMD EPYC).", "HSE06 single point with band energies (18 atoms, 36 k-points, bands at 4 k-points, spin-polarised): 36 s on 16 vCPUs (AMD EPYC).", "HSE06 single point, 4 runs (4 k-points, spin-polarised, cell with vacuum): from 3.1 min (72 atoms) to 16 min (126 atoms) on 16 vCPUs (AMD EPYC), summing to 39 min.", "Together these used 40 vCPU-hours.", "These runs were for 4 cuts of its faces together."]}}